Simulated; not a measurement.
{"material": "amorphous Si₃₅Zr₁₅Te₅₀ oxide", "nominal_atomic_percent": {"O": 66.67, "Si": 11.67, "Te": 16.67, "Zr": 5.0}, "how_its_cells_were_made": "The learned potential PET-MAD-S 1.6 cooled 6 melts of about 101 atoms (starting temperature 3600 to 4100 K) at 80 to 90 K/ps, with its pressure corrected to DFT's, to 45% of their starting temperature, and then to 300 K in a few ps. VASP, in r²SCAN+rVV10 without spin, then relaxed each glass's atoms and volume at 0 K. Springs kept the hot anions from pairing. So fast a quench leaves more disorder than a real glass has, and the composition may really crystallise or unmix.", "cells": 6, "density": {"method": "The volume that VASP's r²SCAN+rVV10 gave after the learned potential's quench.", "known_error": "It was 4% from the measured density (root mean square) in 45 oxide glasses and dense films.", "g_per_cm3": 4.4}, "thermal_conductivity": {"method": "Calculated by the harmonic theory of Allen and Feldman, in r²SCAN+rVV10 without spin, by our plane-wave PAW DFT code. That relaxed each cell's atoms again at its volume, to 0.003 eV/Å, and found its force constants by perturbation theory, at 500 eV and Γ. They were interpolated to 4×4×4 wavevectors, with the long-ranged forces of the Born charges. A mode's diffusivity sums its couplings to the others by the heat flux, and we gave that sum's delta function a Gaussian's standard deviation of 1.1 to 1.2 meV, which is four spacings of the lower half of the modes. The modes have Bose–Einstein statistics, and the structure is frozen at every temperature. Anharmonicity, the long free paths of sound waves, any electrons' heat and a film's interfaces are left out.", "known_error": "It usually reads low, and it failed its check on films. For about 55 bulk oxide glasses at room temperature, it gave a median 0.8 of the measured value, and 0.65 to 1.1 for eight in ten. About a quarter of those were measured as diffusivities, which we multiplied by our own heat capacities. For 19 oxide and nitride films the median was 0.8 too, but that range was 0.5 to 1.6, and it predicted the changes between one laboratory's films no better than assuming none. In–Zn and In–Ga–Zn oxides read 0.45 to 0.75, and no oxide of Hf or Zr could be checked. Other temperatures are nearly unchecked, and the cold values can be much lower still, as Si₃N₄'s was at 100 K.", "numerical_tests": "In tests on three to fourteen oxide cells each, other k-points, a higher cutoff or HSE06 moved the value at 300 K by under 2%. Twice the atoms moved Al₂O₃'s by 2%, and SiO₂'s by −1 ± 8%. VASP's force constants, with our own sum, agreed within 3% in two cells.", "at_300_k_w_per_m_k": 0.558, "its_standard_error_over_the_cells": 0.02, "by_cell_at_300_k_w_per_m_k": {"1": 0.598, "2": 0.596, "3": 0.53, "4": 0.512, "5": 0.518, "6": 0.595}, "thermal_diffusivity_at_300_k_mm2_per_s": 0.284, "by_temperature_w_per_m_k": {"100 K": 0.319, "150 K": 0.415, "200 K": 0.479, "250 K": 0.525, "300 K": 0.558, "400 K": 0.602, "500 K": 0.629, "600 K": 0.645}}, "minimum_thermal_conductivity": {"method": "Cahill and Pohl's formula, for comparison, with the speeds of sound from Voigt's averages of VASP's r²SCAN+rVV10 elastic constants. For those a learned potential proposed how the ions follow a strain.", "known_error": "For about 75 oxides and nitrides, the value at 300 K was a median 1.0 times the measured one, and 0.7 to 1.6 for eight in ten. Such cells' Young's moduli average about a fifth under the measured ones, so the speeds are probably a tenth low.", "longitudinal_and_transverse_speeds_km_per_s": [3.81, 2.22], "at_300_k_w_per_m_k": 0.71, "at_high_temperature_w_per_m_k": 0.75}, "thermodynamics": {"method": "Our harmonic sums over the same r²SCAN+rVV10 modes of our DFT code, at constant volume.", "known_error": "They weren't checked against measurements. They leave out anharmonicity, expansion, the glass transition and the configurational entropy.", "heat_capacity_j_per_g_k": {"100 K": 0.197, "150 K": 0.284, "200 K": 0.352, "250 K": 0.405, "300 K": 0.446, "400 K": 0.503, "500 K": 0.539, "600 K": 0.562}, "vibrational_entropy_at_300_k_j_per_k_and_mole_of_atoms": 19.9, "zero_point_energy_mev_per_atom": 77.5}, "vibrations": {"method": "Our sums over the same harmonic r²SCAN+rVV10 modes and Allen–Feldman diffusivities of our DFT code, with the cells pooled. A participation ratio is 1 where all atoms share a mode's energy equally.", "known_error": "They weren't checked against measurements. In four cells of various glasses, VASP's wavenumbers agreed within about 5 cm⁻¹ (root mean square). So small a cell describes the lowest band poorly, and overstates a localised mode's participation ratio.", "columns": ["per cent of the modes", "their mean diffusivity in mm²/s", "per cent of the conductivity at 300 K", "their mean participation ratio at Γ", "per cent of the infrared intensity at Γ, by the Born charges of every cell"], "by_wavenumber_per_cm": {"0 to 100": [11.9, 0.475, 27.6, 0.26, 1.1], "100 to 200": [16.5, 0.344, 26.8, 0.38, 3.8], "200 to 300": [15.6, 0.281, 19.2, 0.39, 9.5], "300 to 400": [13.0, 0.23, 11.8, 0.35, 11.0], "400 to 500": [10.1, 0.173, 6.0, 0.25, 9.7], "500 to 600": [7.5, 0.118, 2.6, 0.17, 8.0], "600 to 700": [6.0, 0.156, 2.2, 0.14, 12.2], "700 to 800": [5.9, 0.157, 1.7, 0.14, 9.8], "800 to 900": [4.2, 0.11, 0.7, 0.09, 10.7], "900 to 1000": [5.0, 0.159, 0.9, 0.11, 13.8], "1000 to 1100": [3.4, 0.186, 0.5, 0.09, 8.0], "1100 to 1200": [1.0, 0.043, 0.0, 0.03, 2.2], "1200 to 1300": [0.1, 0.005, 0.0, 0.02, 0.1]}}, "dielectric_response": {"method": "Perturbation theory in r²SCAN+rVV10 by our DFT code, on a shifted 2×2×2 mesh, with the ions' part from the harmonic modes at Γ. One soft mode can dominate that part in a cell, so these are medians over every cell.", "known_error": "These weren't themselves checked against measurements. In 356 oxide cells both constants were a median 2% above those of a method in VASP, whose static constant erred by about 25% against measured oxides. That one was 1.6 to 1.8 times too high for five of nine films with much La or Zr, and only 0.4 to 0.6 of the four highest measured constants, those of Nb₂O₅, SrTa₂O₆, LaLuO₃ and a bismuth borate.", "electronic_dielectric_constant": 3.56, "static_dielectric_constant": 13.8, "mean_born_charges_e": {"O": -2.03, "Si": 3.64, "Te": 4.04, "Zr": 5.16}}, "run_times": ["r²SCAN+rVV10 relaxation, perturbation theory with a field and Allen–Feldman sums in our DFT code, 6 runs (99 to 102 atoms): 576 to 705 s each on 16 vCPUs (AMD EPYC)."]}